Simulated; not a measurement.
{"formula": "In2ZrBr6", "space_group": "P4/mnc", "property": "Seebeck coefficient against doping and temperature", "of": {"carriers": "electrons"}, "method": {"name": "Boltzmann equation at a constant relaxation time, on r²SCAN's bands with spin–orbit coupling and without rVV10", "program": "The DFT code and BoltzTraP2 26.3.1", "known_error": "In our only tests with gaps over 1 eV in r²SCAN, on three oxides and TiCoSb, whose gaps reach 2.2 eV, it fell short of all 14 measured coefficients, typically by a third. Our checks add no k-points between the lines that a note describes, so a value can occasionally be off by several times what they show, above all where many bands cross near an edge, as in a supercell."}, "notes": ["Each mass is that of one parabolic band with as many electrons and the same conductivity or Seebeck coefficient.", "The values without an axis are for grains of all orientations side by side.", "While one sign of carrier conducts, the coefficient depends on how the relaxation time changes with energy, and not on its length. The second set of values has scattering in proportion to the density of states, which in doped crystals missed measurements by more, nearly always falling short, and sometimes had the wrong sign.", "The highest power factor is sought among the dopings of 10¹⁷ to 10²¹ per cm³ that give the coefficient the carriers' own sign, and leave the Fermi level within 0.5 eV of the gap.", "Doping only moves the Fermi level in the static crystal's bands, which is crude at 10²¹ per cm³. Phonon drag and polarons are left out, and whether the crystal can be so doped or so heated isn't calculated.", "The remaining notes are on the crystal's structure and ground state.", "A real form can lie above another if it is made at high pressure or temperature. DFT can also misrank two forms, as r²SCAN puts rutile above anatase, and hcp Co above bcc.", "The gap of a halide in r²SCAN+rVV10 is typically 25 to 35% too narrow, by our tests."], "values": {"net_doping_per_cm3": [1e+18, 1e+19, 1e+20, 1e+21], "seebeck_coefficient_microvolt_per_K": {"300 K": [-595, -398, -214, -75], "600 K": [-698, -500, -305, -127], "900 K": [-748, -550, -353, -163]}, "seebeck_coefficient_with_scattering_by_density_of_states_microvolt_per_K": {"300 K": [-513, -317, -141, -17], "600 K": [-619, -422, -228, -59], "900 K": [-679, -481, -284, -99]}, "seebeck_coefficient_by_axis_microvolt_per_K": {"a": {"300 K": [-599, -402, -219, -86], "600 K": [-711, -513, -319, -144], "900 K": [-763, -564, -367, -177]}, "c": {"300 K": [-591, -394, -209, -62], "600 K": [-682, -483, -288, -103], "900 K": [-728, -530, -332, -141]}}, "conductivity_over_relaxation_time_1e18_per_ohm_m_s": {"300 K": [0.017, 0.17, 1.7, 14], "600 K": [0.013, 0.13, 1.3, 11], "900 K": [0.0099, 0.099, 0.97, 8.2]}, "conductivity_over_relaxation_time_by_axis_1e18_per_ohm_m_s": {"a": {"300 K": [0.013, 0.13, 1.3, 11], "600 K": [0.011, 0.11, 1.1, 9.5], "900 K": [0.0087, 0.087, 0.86, 7.6]}, "c": {"300 K": [0.025, 0.25, 2.4, 18], "600 K": [0.018, 0.18, 1.8, 13], "900 K": [0.012, 0.12, 1.2, 9.4]}}, "fermi_level_above_the_conduction_band_bottom_eV": {"300 K": [-0.11, -0.05, 0.02, 0.14], "600 K": [-0.29, -0.17, -0.04, 0.11], "900 K": [-0.5, -0.32, -0.14, 0.06]}, "conductivity_mass_in_electron_masses": {"300 K": [1.7, 1.7, 1.7, 2.1], "600 K": [2.1, 2.1, 2.2, 2.6], "900 K": [2.8, 2.9, 2.9, 3.4]}, "seebeck_mass_in_electron_masses": {"300 K": [2.2, 2.2, 2.3, 2.6], "600 K": [2.4, 2.4, 2.5, 2.4], "900 K": [2.4, 2.4, 2.4, 2.3]}, "highest_power_factor_over_relaxation_time_1e10_W_per_m_K2_s": {"300 K": 9.3, "600 K": 19, "900 K": 22}, "doping_at_that_power_factor_per_cm3": {"300 K": 3e+20, "600 K": 6e+20, "900 K": 8e+20}, "seebeck_coefficient_at_that_power_factor_microvolt_per_K": {"300 K": -132, "600 K": -168, "900 K": -185}, "gap_of_these_bands_eV": 2.32}, "structure": {"cell": {"a": 7.206, "c": 10.891}, "sites": [["In", "4d", 0, 0.5, 0.25], ["Zr", "2a", 0, 0, 0], ["Br", "4e", 0, 0, 0.2424], ["Br", "8h", 0.1943, 0.3071, 0]], "relaxed_in": "r²SCAN+rVV10", "starting_structure": "a calculated one from the Materials Project"}, "ground_state": {"method": "r²SCAN+rVV10", "program": "dft", "energy_above_hull_meV_per_atom": 6, "magnetic_order": "none"}, "notes_on_the_results": {"notes": ["The bands have a gap of 2.32 eV, against a gap of 2.36 eV without spin–orbit coupling.", "Within 0.3 eV of their bottom, the conduction bands have minima at Γ (one valley), at Γ (one valley, 0.04 eV higher), at R (2 valleys, shared by 2 bands, 0.18 eV higher), at Γ (one valley, 0.21 eV higher) and further off at other points. Valleys with a barrier of under 15 meV between them count as one. Where two bands cross, the interpolation can make the crossing look like a valley.", "The sums count the calculated bands' states within 1.2 eV of the band edges, with BoltzTraP2's limit on the Fermi function's argument (fd._FD_XMAX) set to 60. For the second set, our script finds the mean squared velocity at each energy in bins of 0.005 meV, on up to eight randomly shifted k-meshes.", "BoltzTraP2 interpolated the bands from 243 k-points that symmetry leaves distinct, and misses further points near the edges by about 1 meV. The crystal's lattice planes lie up to 10.9 Å apart, so each k-point near a band edge was put on a line of 16 across the zone, at right angles to those planes. As a check, the sums were repeated with lines of half as many, and with a Fourier series that is smoother from one line to the next, each time with other random shifts. That changes the given tables of Seebeck coefficients and conductivities by 5% or less, with a coefficient's size taken as at least 86 μV/K and at most 500.", "The remaining notes are on the crystal's structure and ground state.", "The crystal lies 6 meV per atom above another structure of this formula, one from OQMD in space group P2_1/c."]}, "run_times": {"this_property": ["r²SCAN single point, 2 runs (18 atoms): 14 s (36 k-points) and 15 s (64 k-points) on 4 vCPUs (AMD EPYC).", "r²SCAN single point with band energies (18 atoms, 36 k-points, bands at 29 k-points): 11 s on 16 vCPUs (AMD EPYC).", "r²SCAN single point with band energies (18 atoms, 36 k-points, bands at 6 k-points): 18 s on 4 vCPUs (AMD EPYC).", "r²SCAN+SOC single point with band energies, 3 runs (18 atoms, 36 k-points): from 15 s (bands at 3 k-points) to 37 s (bands at 59 k-points) on 16 vCPUs, summing to 83 s.", "r²SCAN+SOC single point with band energies (18 atoms, 36 k-points, bands at 196 k-points): 8.3 min on 16 vCPUs (Intel Xeon).", "BoltzTraP2, band interpolation and Boltzmann transport, 3 runs (18 atoms, 20 bands): from 9 s to 12 s (both of those: 243 irreducible k-points) on 4 vCPUs (AMD EPYC), summing to 30 s.", "BoltzTraP2, band interpolation and search for valleys (18 atoms, 20 bands, 53 irreducible k-points): 2 s on 4 vCPUs (AMD EPYC).", "Together these used 2.7 vCPU-hours."]}}